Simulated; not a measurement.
{"formula": "LiBaPuBr6", "space_group": "P-31c", "property": "magnetic ground state among collinear orders", "method": {"name": "r²SCAN+U (U = 1 eV on Pu)", "program": "dft", "known_error": "Our tests don't give its error for the magnetic order of a compound of Np or Pu, and it can choose the wrong order, or give one to a crystal that really has none."}, "notes": ["The moments are spins alone, and a site's is that within a sphere whose radius is about 0.4 of its atom's shortest bond.", "The values with spin–orbit coupling rest on a further run, with no atom moved and the spins started along c. All the others leave it out. A small change in an actinide's spin doesn't show that the coupling matters little.", "The moments on plutonium are the spins alone, without the orbital moment, which opposes the spin and is usually as large or larger. The real moments on plutonium, and their order, may be quite different, or they may vanish. With five 5f electrons plutonium's real moment is about 1 μB at most, and with six it is zero, so a larger spin here doesn't mean a larger real moment.", "With spin–orbit coupling a gap in r²SCAN+U is usually too narrow, so it needn't be nearer the real one than the gap without."], "caution": "Some of these results are doubtful; see the notes after them.", "values": {"magnetic_order": "ferromagnetic", "kind_of_order_is_decided_in_this_method": false, "net_moment_μB_per_formula_unit": 5.0, "magnetisation_T": 0.18, "site_moments_μB": {"Pu": 4.81}, "with_spin_orbit": {"sizes_of_spin_moments_μB": {"Pu": 4.65}, "net_spin_moment_μB_per_formula_unit": 4.86}, "without_it_on_the_same_k_points": {"sizes_of_spin_moments_μB": {"Pu": 4.81}, "net_spin_moment_μB_per_formula_unit": 5.0}}, "structure": {"cell": {"a": 7.278, "c": 13.966}, "sites": [["Li", "2c", "1/3", "2/3", 0.25], ["Ba", "2b", 0, 0, 0], ["Pu", "2d", "2/3", "1/3", 0.25], ["Br", "12i", 0.0117, 0.3678, 0.1347]], "relaxed_in": "r²SCAN+U (U = 1 eV on Pu)", "starting_structure": "a calculated one from the Alexandria database"}, "ground_state": {"method": "r²SCAN+U", "program": "dft", "energy_above_hull_meV_per_atom": 33}, "notes_on_the_results": {"notes": ["The magnetic order is undecided, since the lowest states are too close to rank with confidence. One of them has opposed spins and no net moment, and the values are for another. The spins lie 7.3 Å or more apart and hardly couple, so they would be paramagnetic at all but the lowest temperatures.", "This is the lowest state found from nine collinear starts. With the full k-points, and relaxed only where that promised a gain, the best other state, in which the share of Pu–Pu pairs that are opposed is none at 7.26 Å and all at 8.14 Å, lies within 0.1 meV per Pu of it.", "An order of the f orbitals strains the crystal by up to 0.4% and shifts atoms by up to 0.01 Å, which is averaged out in the structure that is given.", "The electrons with a U may settle in several states, and this is the lowest that a search found in this cell. The orbitals with a U have less symmetry than the starting structure, and the atoms were free to follow. A run that starts from free atoms' orbitals, with high parallel spins, ends instead in a metal. That lies 56 meV per atom above the lowest state that a search of the orbitals finds, with both on a starting guess that a learned potential had relaxed and DFT hadn't."]}}